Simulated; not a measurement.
{"formula": "CsNaV2Br8", "space_group": "R-3", "property": "effective masses", "method": {"name": "r²SCAN+U+rVV10 without spin–orbit coupling or phonons, as the bare bands' conductivity masses, averaged over each edge's carriers at 300 K", "program": "The DFT code and BoltzTraP2 26.3.1"}, "notes": ["A carrier's mass is the harmonic mean over directions.", "The distance to the next band is the least at one k-point, among the states within 0.1 eV of the edge.", "A density-of-states mass is that of one band with both spins which would hold as many carriers.", "The moments are held in their order, which a real crystal may have lost at 300 K. Another order, even of nearly the same energy, can halve or double a heavy mass.", "These masses can depend strongly on the U, and with the same U two codes differed by a quarter in one of our tests. Real carriers in such a crystal may hop as small polarons, which are left out.", "Coordinates of k are in the reciprocal axes of the conventional cell.", "The remaining notes are on the crystal's structure and ground state.", "In our tests on five chlorides and bromides, the gap in r²SCAN with a U was up to 1.5 eV too narrow.", "r²SCAN+U+rVV10 can choose the wrong magnetic order, or give one to a crystal that really has none."], "caution": "Some of these results are doubtful; see the notes after them.", "structure": {"cell": {"a": 6.86, "c": 29.091}, "sites": [["Cs", "3a", 0, 0, 0], ["Na", "3b", 0, 0, 0.5], ["V", "6c", 0, 0, 0.2499], ["Br", "6c", 0, 0, 0.3316], ["Br", "18f", -0.0083, 0.3444, 0.441]], "relaxed_in": "r²SCAN+U+rVV10 (U = 1 eV on V)", "starting_structure": "a calculated one from the Alexandria database"}, "values": {"electron_mass_mₑ": 11, "electron_masses_by_direction_mₑ": {"in the ab plane": 11, "along c": 11}, "electron_density_of_states_mass_mₑ": 10, "effective_density_of_conduction_states_at_300_K_per_cm3": 7.9e+20, "conduction_bottom_at": "near k = (0.01, 0.44, 1.31)", "distance_to_the_next_conduction_band_of_its_spin_eV": 0.0, "distance_to_the_conduction_bottom_of_the_other_spin_eV": 0.91, "hole_mass_mₑ": 9.2, "hole_masses_by_direction_mₑ": {"in the ab plane": 12, "along c": 6.1}, "hole_density_of_states_mass_mₑ": 9.9, "effective_density_of_valence_states_at_300_K_per_cm3": 7.8e+20, "valence_top_at": "near k = (0.01, 0.44, 1.31)", "distance_to_the_next_valence_band_of_its_spin_eV": 0.0, "distance_to_the_valence_top_of_the_other_spin_eV": 1.12}, "ground_state": {"method": "r²SCAN+U+rVV10", "program": "dft", "energy_above_hull_meV_per_atom": 81, "magnetic_order": "ferromagnetic", "kind_of_order_is_decided_in_this_method": false}, "notes_on_the_results": {"notes": ["The remaining notes are on the crystal's structure and ground state.", "The magnetic order is undecided, since the lowest states are too close to rank with confidence.", "The gap depends on the order: in r²SCAN+U+rVV10 and on the same k-points, another state, with opposed spins and no net moment, has a gap that is 0.06 eV wider."], "on_the_method": {"known_error": "We have no test on magnets or on bands as narrow as its electrons' and holes', whose masses depend strongly on the functional and the U, and whose real carriers often hop as small polarons."}}, "run_times": {"this_property": ["r²SCAN+U+rVV10 single point with band energies, 6 runs (12 atoms, 128 k-points, spin-polarised): from 9 s (bands at 35 k-points) to 57 s (bands at 320 k-points) on 16 vCPUs, summing to 3.4 min.", "BoltzTraP2, band interpolation and Boltzmann transport (12 atoms, 10 bands, 529 irreducible k-points): 9 s on 4 vCPUs (AMD EPYC).", "Together these used 55 vCPU-minutes."]}}